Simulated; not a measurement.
{"material": "amorphous ZrO₂ on Si₃Ge", "family": "amorphous insulators on silicon, germanium and other cubic channels", "design": {"channel": "Si3Ge", "host": "Zr", "guest": null, "share": 0.2, "nitrogen": 0}, "what": "one periodic stack of amorphous ZrO₂ and Si₃Ge(001), with two interfaces", "formula": "Zr38Ge24O92Si64", "method": "A stack is periodic, with two abrupt interfaces on Si₃Ge(001), and has no native oxide, interlayer, hydrogen or fixed charge. The insulator has just enough extra anions to take the electrons of the faces' cut bonds. The channel is an unstrained, ordered cell of eight atoms, and not a random alloy. The insulator was melted and quenched between the faces by the learned potential PET-MAD, with every mass set to 25 u, under restraints that keep the channel whole, its back bonds free of anions, the anions apart and the film unpolarised. Then r²SCAN relaxed it for up to about eight steps at one k-point, with the channel's inner planes held, and lined up the two sides by the potentials at their atoms. The insulator's edges are medians over 6 cells of the glass alone, which PET-MAD quenched and r²SCAN relaxed. They are from PBE0 with 1/ε∞ of exact exchange, in one snapshot of PET-MAD's zero-point and 300 K vibrations. The channel's edges are HSE06's at r²SCAN's lattice, with the valence edge raised as spin–orbit coupling raises r²SCAN's. The code is our DFT code, but for the channel's lattice and spin–orbit shift and the glass's ε∞, which are VASP's.", "check_against_measurements": {"summary": "This method failed its check, against internal photoemission from one group on 12 channels and photoemission from seven groups on silicon. Between channels, a change in the insulator's conduction edge over the channel's valence edge was 0.68 eV off (root mean square), where 0.5 was allowed and predicting no change gives 0.70. A change of insulator was 0.69 eV off for electrons, against 0.64, and 0.87 for holes, against 0.92. Without silica, both were about twice as far off as predicting no change. Against internal photoemission, the conduction edges of insulators other than silica lay 0.5 eV too low on silicon, on average, and 0.5 eV too high on germanium. Barriers for holes were 0.7 eV too high on average, and Al₂O₃'s and HfO₂'s on silicon 0.9 to 2.3 eV too high. Nine of the alloy channels weren't compared, SiGe among them. The channel's gap, which the barrier for electrons subtracts, is unchecked, as are the density, the permittivity and the bonds.", "properties": {}}, "caveats": ["The potential feels no long-range field, and it sets where the ions near the interface end up, and so the interface's dipole. Melting eight pairs again in r²SCAN moved their mean barriers by up to 0.7 eV, and the standard errors leave that out.", "A stack has a gap if r²SCAN gives it over 0.3 eV at its one k-point. The others are averaged in, and the mean is unsound if they are the majority.", "By our own rule, a cell is partly crystallised if its cations' strongest Bragg peak is over half a perfect crystal's. Glassy ones have 0.15 to 0.4 of it, and some lie between.", "The hybrid's gaps of these glasses can miss those of real films by about 2 eV either way. Silica's is 9.9 eV against a measured 8.9 (Afanas'ev and Stesmans, 2000)."], "against_photoemission": "This very pair wasn't compared. In the check's ZrO₂ on Si, the insulator's conduction edge over the channel's valence edge is 0.57 eV below the median of 3 series of measurements (whose values span 1.0 eV), and the barrier for holes is 0.30 eV above the median of 3 series of measurements (whose values span 0.6 eV). This design may miss by another amount.", "this_stack": {"electron_barrier_ev": null, "hole_barrier_ev": null, "r2scan_gap_at_one_k_point_ev": 1.232}, "mean_of_all_stacks": {"electron_barrier_ev": null, "hole_barrier_ev": null, "percent_with_a_gap": 100.0}, "partly_crystallised": false, "strongest_bragg_peak_of_the_cations": 0.275, "mean_atom_of_the_channel_faces": {"bonds_to_insulator_anions": 2.062, "bonds_to_insulator_cations": 0.0, "bonds_along_the_face": 0.0, "share_with_under_four_bonds": 0.0}, "largest_force_left_ev_angstrom": 0.345, "quench_ps": 13.8, "structure_from_learned_potential": {"lattice_angstrom": [[10.99, 0.0, 0.0], [0.0, 10.99, 0.0], [0.0, 0.0, 30.113]], "sites_fractional": [["Si", 0.9777, 0.9808, 0.4475], ["Si", 0.2783, 0.2838, 0.4614], ["Si", 0.0283, 0.5189, 0.4508], ["Si", 0.2396, 0.7288, 0.4589], ["Si", 0.5246, 0.0242, 0.4601], ["Si", 0.736, 0.2266, 0.4668], ["Si", 0.4925, 0.4853, 0.4663], ["Si", 0.7745, 0.7778, 0.4573], ["Ge", 0.1363, 0.3731, 0.4098], ["Si", 0.3811, 0.1343, 0.4161], ["Ge", 0.1286, 0.8667, 0.4103], ["Si", 0.3857, 0.6237, 0.4154], ["Ge", 0.6297, 0.3734, 0.4189], ["Si", 0.8724, 0.1341, 0.4117], ["Ge", 0.6228, 0.8762, 0.4132], ["Si", 0.8805, 0.6327, 0.4115], ["Si", 0.0014, 0.2516, 0.3657], ["Ge", 0.2558, 0.0053, 0.3678], ["Si", 0.0011, 0.7492, 0.3634], ["Ge", 0.2586, 0.5063, 0.3649], ["Si", 0.5035, 0.2534, 0.3677], ["Ge", 0.7497, 0.0036, 0.3653], ["Si", 0.5001, 0.7498, 0.3669], ["Ge", 0.7513, 0.5007, 0.3681], ["Si", 0.1236, 0.1264, 0.3193], ["Si", 0.3764, 0.3736, 0.3193], ["Si", 0.1236, 0.6264, 0.3193], ["Si", 0.3764, 0.8736, 0.3193], ["Si", 0.6236, 0.1264, 0.3193], ["Si", 0.8764, 0.3736, 0.3193], ["Si", 0.6236, 0.6264, 0.3193], ["Si", 0.8764, 0.8736, 0.3193], ["Si", 0.9986, 0.0014, 0.2747], ["Si", 0.2514, 0.2486, 0.2747], ["Si", 0.9986, 0.5014, 0.2747], ["Si", 0.2514, 0.7486, 0.2747], ["Si", 0.4986, 0.0014, 0.2747], ["Si", 0.7514, 0.2486, 0.2747], ["Si", 0.4986, 0.5014, 0.2747], ["Si", 0.7514, 0.7486, 0.2747], ["Ge", 0.1236, 0.3736, 0.2291], ["Si", 0.3764, 0.1264, 0.2291], ["Ge", 0.1236, 0.8736, 0.2291], ["Si", 0.3764, 0.6264, 0.2291], ["Ge", 0.6236, 0.3736, 0.2291], ["Si", 0.8764, 0.1264, 0.2291], ["Ge", 0.6236, 0.8736, 0.2291], ["Si", 0.8764, 0.6264, 0.2291], ["Si", 0.9986, 0.2486, 0.1825], ["Ge", 0.2514, 0.0014, 0.1825], ["Si", 0.9986, 0.7486, 0.1825], ["Ge", 0.2514, 0.5014, 0.1825], ["Si", 0.4986, 0.2486, 0.1825], ["Ge", 0.7514, 0.0014, 0.1825], ["Si", 0.4986, 0.7486, 0.1825], ["Ge", 0.7514, 0.5014, 0.1825], ["Si", 0.1236, 0.1264, 0.1369], ["Si", 0.3764, 0.3736, 0.1369], ["Si", 0.1236, 0.6264, 0.1369], ["Si", 0.3764, 0.8736, 0.1369], ["Si", 0.6236, 0.1264, 0.1369], ["Si", 0.8764, 0.3736, 0.1369], ["Si", 0.6236, 0.6264, 0.1369], ["Si", 0.8764, 0.8736, 0.1369], ["Si", 0.9942, 0.004, 0.0884], ["Si", 0.2485, 0.2541, 0.0921], ["Si", 0.0028, 0.4982, 0.0909], ["Si", 0.2472, 0.7553, 0.0907], ["Si", 0.4994, 0.9986, 0.0932], ["Si", 0.7538, 0.2479, 0.0889], ["Si", 0.4977, 0.4988, 0.0921], ["Si", 0.7521, 0.7529, 0.0922], ["Ge", 0.1194, 0.3658, 0.0417], ["Si", 0.3772, 0.1272, 0.0505], ["Ge", 0.1142, 0.8718, 0.0404], ["Si", 0.3786, 0.631, 0.0486], ["Ge", 0.6168, 0.3699, 0.0439], ["Si", 0.8846, 0.1372, 0.0383], ["Ge", 0.6222, 0.8743, 0.0465], ["Si", 0.883, 0.6338, 0.048], ["Si", 0.0323, 0.2347, 0.9778], ["Ge", 0.2404, 0.0241, 0.0011], ["Si", 0.0133, 0.7221, 0.9924], ["Ge", 0.2415, 0.5255, 0.9983], ["Si", 0.5053, 0.2234, 0.9991], ["Ge", 0.7225, 0.0193, 0.997], ["Si", 0.5242, 0.7242, 0.0026], ["Ge", 0.7406, 0.5207, 0.0048], ["O", 0.3501, 0.0843, 0.7017], ["Zr", 0.2843, 0.9078, 0.7307], ["Zr", 0.1179, 0.2942, 0.5604], ["O", 0.0504, 0.038, 0.489], ["Zr", 0.2888, 0.5456, 0.6041], ["Zr", 0.4323, 0.4044, 0.9087], ["O", 0.4821, 0.5388, 0.6072], ["O", 0.7352, 0.4397, 0.6091], ["O", 0.6718, 0.7589, 0.7301], ["Zr", 0.3936, 0.693, 0.9047], ["Zr", 0.1533, 0.1414, 0.7917], ["O", 0.1, 0.3311, 0.8093], ["O", 0.9285, 0.2723, 0.7416], ["O", 0.726, 0.7284, 0.5051], ["O", 0.6328, 0.1034, 0.6911], ["O", 0.7715, 0.0741, 0.5954], ["O", 0.2264, 0.9231, 0.6635], ["O", 0.1071, 0.6212, 0.6043], ["O", 0.6286, 0.6295, 0.9849], ["Zr", 0.2806, 0.1444, 0.9087], ["Zr", 0.0674, 0.9629, 0.5481], ["O", 0.8139, 0.5814, 0.6956], ["Zr", 0.9452, 0.9344, 0.7752], ["Zr", 0.9945, 0.617, 0.7277], ["O", 0.753, 0.1341, 0.8686], ["O", 0.5361, 0.7714, 0.5731], ["O", 0.2728, 0.5278, 0.6679], ["O", 0.0579, 0.6125, 0.8745], ["O", 0.152, 0.7212, 0.7068], ["O", 0.2357, 0.2516, 0.6058], ["Zr", 0.3899, 0.2521, 0.7333], ["O", 0.8627, 0.2233, 0.6628], ["O", 0.3109, 0.5657, 0.8503], ["O", 0.7733, 0.0236, 0.7596], ["Zr", 0.3875, 0.8762, 0.5529], ["O", 0.9036, 0.9511, 0.8788], ["Zr", 0.9535, 0.4751, 0.9132], ["O", 0.869, 0.6124, 0.5678], ["O", 0.1332, 0.6222, 0.472], ["O", 0.1136, 0.6182, 0.9784], ["Zr", 0.9313, 0.0576, 0.6368], ["O", 0.2035, 0.2425, 0.505], ["O", 0.5296, 0.5711, 0.6915], ["O", 0.3231, 0.2391, 0.7987], ["Zr", 0.2636, 0.4097, 0.8138], ["O", 0.824, 0.4721, 0.9579], ["O", 0.0937, 0.9874, 0.7452], ["Zr", 0.0408, 0.6106, 0.5406], ["O", 0.59, 0.0055, 0.8293], ["O", 0.5568, 0.5375, 0.5117], ["O", 0.9558, 0.7041, 0.6569], ["O", 0.0173, 0.9062, 0.6125], ["O", 0.9513, 0.7589, 0.9454], ["O", 0.3674, 0.4445, 0.7561], ["O", 0.1846, 0.2499, 0.7303], ["Zr", 0.6226, 0.9445, 0.7316], ["Zr", 0.6631, 0.6372, 0.5561], ["O", 0.0556, 0.3588, 0.948], ["Zr", 0.7992, 0.2669, 0.5835], ["O", 0.0508, 0.7892, 0.5328], ["O", 0.6338, 0.1192, 0.4737], ["O", 0.5256, 0.7869, 0.8653], ["O", 0.7498, 0.2866, 0.7941], ["Zr", 0.7444, 0.2193, 0.7287], ["Zr", 0.1846, 0.695, 0.8268], ["O", 0.3066, 0.9984, 0.9488], ["O", 0.6033, 0.8828, 0.6617], ["O", 0.8358, 0.9512, 0.677], ["Zr", 0.9184, 0.3662, 0.802], ["O", 0.4696, 0.9713, 0.5064], ["O", 0.8211, 0.5967, 0.8804], ["O", 0.2975, 0.7582, 0.7766], ["O", 0.382, 0.386, 0.4764], ["Zr", 0.6684, 0.5609, 0.7356], ["O", 0.9477, 0.1551, 0.9435], ["Zr", 0.6112, 0.1968, 0.8281], ["O", 0.0178, 0.4697, 0.6812], ["Zr", 0.5029, 0.7218, 0.6443], ["Zr", 0.6105, 0.0617, 0.6276], ["O", 0.8723, 0.8877, 0.4672], ["Zr", 0.3102, 0.6086, 0.7264], ["Zr", 0.2789, 0.0873, 0.6377], ["O", 0.9937, 0.1401, 0.5731], ["O", 0.0918, 0.1296, 0.6585], ["O", 0.9796, 0.4723, 0.4989], ["O", 0.6099, 0.1323, 0.9817], ["O", 0.9733, 0.1065, 0.808], ["O", 0.5435, 0.3255, 0.8645], ["O", 0.3199, 0.7325, 0.6079], ["O", 0.5313, 0.5649, 0.8973], ["O", 0.4414, 0.0192, 0.6064], ["O", 0.2865, 0.8081, 0.8674], ["Zr", 0.4151, 0.9264, 0.8303], ["O", 0.8951, 0.5285, 0.7765], ["O", 0.1647, 0.1612, 0.9751], ["Zr", 0.8924, 0.5306, 0.6289], ["O", 0.3908, 0.7632, 0.6965], ["O", 0.299, 0.7774, 0.5056], ["O", 0.4265, 0.2671, 0.9547], ["O", 0.6965, 0.6806, 0.6266], ["O", 0.4007, 0.0721, 0.8693], ["O", 0.0296, 0.8072, 0.8198], ["Zr", 0.7116, 0.9553, 0.8793], ["Zr", 0.9299, 0.7548, 0.8778], ["O", 0.6258, 0.5651, 0.7992], ["O", 0.7765, 0.2671, 0.5174], ["O", 0.9153, 0.3398, 0.8696], ["O", 0.7168, 0.946, 0.9439], ["O", 0.6181, 0.2453, 0.6115], ["O", 0.1902, 0.4695, 0.5537], ["O", 0.2349, 0.9801, 0.5718], ["O", 0.7629, 0.7977, 0.846], ["O", 0.3289, 0.5354, 0.9458], ["O", 0.1367, 0.1252, 0.8687], ["O", 0.1569, 0.564, 0.7731], ["Zr", 0.0428, 0.2874, 0.6904], ["O", 0.912, 0.7808, 0.7381], ["Zr", 0.9456, 0.1323, 0.8784], ["Zr", 0.5677, 0.4057, 0.6474], ["Zr", 0.7901, 0.7767, 0.6762], ["O", 0.5542, 0.2, 0.7619], ["O", 0.9626, 0.3767, 0.5943], ["O", 0.2714, 0.9981, 0.7944], ["O", 0.4329, 0.31, 0.6713], ["Zr", 0.1282, 0.7771, 0.6418], ["O", 0.6721, 0.3812, 0.7067], ["Zr", 0.6554, 0.643, 0.8558], ["O", 0.4492, 0.7724, 0.9596], ["O", 0.4654, 0.9262, 0.7606], ["O", 0.2905, 0.3308, 0.8802]]}, "structure_after_r2scan": {"lattice_angstrom": [[10.99, 0.0, 0.0], [0.0, 10.99, 0.0], [0.0, 0.0, 30.113]], "sites_fractional": [["Si", 0.9785, 0.9716, 0.4477], ["Si", 0.2775, 0.2756, 0.4596], ["Si", 0.0243, 0.5188, 0.4478], ["Si", 0.2248, 0.7337, 0.4603], ["Si", 0.5247, 0.0203, 0.4563], ["Si", 0.7282, 0.2262, 0.4607], ["Si", 0.4863, 0.4779, 0.4643], ["Si", 0.7739, 0.7735, 0.4575], ["Ge", 0.1361, 0.3715, 0.4098], ["Si", 0.3786, 0.1291, 0.4146], ["Ge", 0.1234, 0.8633, 0.4073], ["Si", 0.3797, 0.6271, 0.419], ["Ge", 0.6232, 0.3724, 0.4155], ["Si", 0.8756, 0.1312, 0.4132], ["Ge", 0.6247, 0.8718, 0.4124], ["Si", 0.8764, 0.6303, 0.4105], ["Si", 0.001, 0.25, 0.3656], ["Ge", 0.2536, 0.0031, 0.3662], ["Si", 0.9968, 0.7454, 0.3618], ["Ge", 0.259, 0.5073, 0.3655], ["Si", 0.4996, 0.2499, 0.3659], ["Ge", 0.7514, 0.0031, 0.3653], ["Si", 0.4974, 0.7468, 0.3672], ["Ge", 0.7488, 0.4996, 0.3665], ["Si", 0.1236, 0.1264, 0.3193], ["Si", 0.3764, 0.3736, 0.3193], ["Si", 0.1236, 0.6264, 0.3193], ["Si", 0.3764, 0.8736, 0.3193], ["Si", 0.6236, 0.1264, 0.3193], ["Si", 0.8764, 0.3736, 0.3193], ["Si", 0.6236, 0.6264, 0.3193], ["Si", 0.8764, 0.8736, 0.3193], ["Si", 0.9986, 0.0014, 0.2747], ["Si", 0.2514, 0.2486, 0.2747], ["Si", 0.9986, 0.5014, 0.2747], ["Si", 0.2514, 0.7486, 0.2747], ["Si", 0.4986, 0.0014, 0.2747], ["Si", 0.7514, 0.2486, 0.2747], ["Si", 0.4986, 0.5014, 0.2747], ["Si", 0.7514, 0.7486, 0.2747], ["Ge", 0.1236, 0.3736, 0.2291], ["Si", 0.3764, 0.1264, 0.2291], ["Ge", 0.1236, 0.8736, 0.2291], ["Si", 0.3764, 0.6264, 0.2291], ["Ge", 0.6236, 0.3736, 0.2291], ["Si", 0.8764, 0.1264, 0.2291], ["Ge", 0.6236, 0.8736, 0.2291], ["Si", 0.8764, 0.6264, 0.2291], ["Si", 0.9986, 0.2486, 0.1825], ["Ge", 0.2514, 0.0014, 0.1825], ["Si", 0.9986, 0.7486, 0.1825], ["Ge", 0.2514, 0.5014, 0.1825], ["Si", 0.4986, 0.2486, 0.1825], ["Ge", 0.7514, 0.0014, 0.1825], ["Si", 0.4986, 0.7486, 0.1825], ["Ge", 0.7514, 0.5014, 0.1825], ["Si", 0.1236, 0.1264, 0.1369], ["Si", 0.3764, 0.3736, 0.1369], ["Si", 0.1236, 0.6264, 0.1369], ["Si", 0.3764, 0.8736, 0.1369], ["Si", 0.6236, 0.1264, 0.1369], ["Si", 0.8764, 0.3736, 0.1369], ["Si", 0.6236, 0.6264, 0.1369], ["Si", 0.8764, 0.8736, 0.1369], ["Si", 0.9935, 0.0038, 0.0886], ["Si", 0.2478, 0.2544, 0.0919], ["Si", 0.0034, 0.4968, 0.0909], ["Si", 0.2455, 0.7561, 0.091], ["Si", 0.4973, 0.9993, 0.0934], ["Si", 0.7542, 0.2466, 0.0891], ["Si", 0.4971, 0.4982, 0.0936], ["Si", 0.7514, 0.7522, 0.0925], ["Ge", 0.115, 0.3605, 0.0406], ["Si", 0.3748, 0.1268, 0.0497], ["Ge", 0.1111, 0.8721, 0.0401], ["Si", 0.3749, 0.6268, 0.0508], ["Ge", 0.6147, 0.369, 0.0464], ["Si", 0.8802, 0.1304, 0.0369], ["Ge", 0.6173, 0.8711, 0.0475], ["Si", 0.8792, 0.6292, 0.0483], ["Si", 0.0201, 0.2211, 0.9793], ["Ge", 0.2387, 0.0213, 0.0009], ["Si", 0.0082, 0.7189, 0.9944], ["Ge", 0.2361, 0.5233, 0.0019], ["Si", 0.5078, 0.2254, 0.0013], ["Ge", 0.714, 0.012, 0.9969], ["Si", 0.5175, 0.7204, 0.0053], ["Ge", 0.732, 0.5189, 0.0069], ["O", 0.326, 0.0491, 0.7043], ["Zr", 0.2561, 0.8721, 0.73], ["Zr", 0.1095, 0.2557, 0.5572], ["O", 0.0637, 0.0061, 0.4895], ["Zr", 0.2569, 0.4678, 0.6119], ["Zr", 0.4081, 0.3941, 0.908], ["O", 0.4447, 0.4869, 0.6129], ["O", 0.7111, 0.417, 0.6111], ["O", 0.6595, 0.7311, 0.7323], ["Zr", 0.3788, 0.6857, 0.9103], ["Zr", 0.1236, 0.1076, 0.7931], ["O", 0.0667, 0.299, 0.8122], ["O", 0.9088, 0.2422, 0.7465], ["O", 0.7197, 0.7289, 0.5057], ["O", 0.6102, 0.0671, 0.6936], ["O", 0.7701, 0.0776, 0.5875], ["O", 0.2167, 0.8861, 0.6612], ["O", 0.068, 0.5492, 0.6107], ["O", 0.6214, 0.6279, 0.9858], ["Zr", 0.2545, 0.1228, 0.9053], ["Zr", 0.0896, 0.9226, 0.546], ["O", 0.7926, 0.5607, 0.6913], ["Zr", 0.92, 0.8997, 0.7759], ["Zr", 0.9657, 0.5897, 0.7262], ["O", 0.7169, 0.1078, 0.8714], ["O", 0.5009, 0.7402, 0.5722], ["O", 0.2361, 0.4656, 0.6762], ["O", 0.0301, 0.5885, 0.8766], ["O", 0.1215, 0.678, 0.701], ["O", 0.2285, 0.2557, 0.6057], ["Zr", 0.3619, 0.2209, 0.7367], ["O", 0.8524, 0.1656, 0.6727], ["O", 0.2803, 0.534, 0.8508], ["O", 0.7579, 0.9862, 0.7539], ["Zr", 0.3963, 0.8802, 0.5512], ["O", 0.8718, 0.9277, 0.8837], ["Zr", 0.9244, 0.4518, 0.913], ["O", 0.8492, 0.5727, 0.5645], ["O", 0.1207, 0.6235, 0.474], ["O", 0.1187, 0.6259, 0.982], ["Zr", 0.9255, 0.0397, 0.6262], ["O", 0.2061, 0.2215, 0.5027], ["O", 0.5289, 0.5395, 0.6892], ["O", 0.2914, 0.2074, 0.8026], ["Zr", 0.2309, 0.3767, 0.8168], ["O", 0.7998, 0.4582, 0.9586], ["O", 0.0696, 0.9546, 0.7456], ["Zr", 0.03, 0.5673, 0.5422], ["O", 0.5718, 0.9762, 0.8222], ["O", 0.5563, 0.5223, 0.5102], ["O", 0.9256, 0.6843, 0.6486], ["O", 0.0189, 0.8901, 0.612], ["O", 0.9402, 0.7448, 0.9471], ["O", 0.3342, 0.4115, 0.7598], ["O", 0.1573, 0.2121, 0.7332], ["Zr", 0.5922, 0.9057, 0.7339], ["Zr", 0.6578, 0.6229, 0.5528], ["O", 0.0304, 0.3479, 0.9495], ["Zr", 0.7616, 0.2605, 0.5765], ["O", 0.065, 0.7408, 0.5537], ["O", 0.6303, 0.1172, 0.4705], ["O", 0.5147, 0.7821, 0.8707], ["O", 0.7255, 0.2494, 0.7963], ["Zr", 0.7288, 0.1788, 0.7308], ["Zr", 0.1595, 0.6647, 0.8295], ["O", 0.2948, 0.9857, 0.9474], ["O", 0.5702, 0.8437, 0.6663], ["O", 0.7883, 0.9223, 0.6501], ["Zr", 0.8862, 0.3421, 0.8029], ["O", 0.4787, 0.9649, 0.5041], ["O", 0.7937, 0.5797, 0.8809], ["O", 0.2514, 0.7263, 0.775], ["O", 0.3791, 0.3771, 0.4767], ["Zr", 0.659, 0.5289, 0.7373], ["O", 0.9412, 0.1388, 0.942], ["Zr", 0.5758, 0.1714, 0.8302], ["O", 0.9819, 0.4324, 0.6837], ["Zr", 0.4661, 0.6736, 0.643], ["Zr", 0.6218, 0.0236, 0.6302], ["O", 0.8763, 0.8777, 0.47], ["Zr", 0.2711, 0.5708, 0.7285], ["Zr", 0.2689, 0.0557, 0.64], ["O", 0.0148, 0.0937, 0.5677], ["O", 0.0863, 0.1109, 0.6543], ["O", 0.966, 0.4596, 0.4924], ["O", 0.61, 0.1332, 0.9827], ["O", 0.9455, 0.0656, 0.8101], ["O", 0.5095, 0.3134, 0.861], ["O", 0.2824, 0.6618, 0.6146], ["O", 0.5062, 0.5551, 0.896], ["O", 0.4479, 0.9928, 0.6075], ["O", 0.2712, 0.782, 0.8665], ["Zr", 0.3949, 0.9075, 0.8301], ["O", 0.8482, 0.5009, 0.7728], ["O", 0.1568, 0.1527, 0.9727], ["Zr", 0.8765, 0.5027, 0.6287], ["O", 0.3637, 0.7125, 0.6983], ["O", 0.2635, 0.8075, 0.5064], ["O", 0.4334, 0.2797, 0.9582], ["O", 0.6694, 0.6588, 0.6217], ["O", 0.3952, 0.0595, 0.8675], ["O", 0.0028, 0.7802, 0.8224], ["Zr", 0.6773, 0.9276, 0.8806], ["Zr", 0.9051, 0.736, 0.8805], ["O", 0.5965, 0.5501, 0.7984], ["O", 0.7608, 0.2743, 0.511], ["O", 0.8823, 0.3146, 0.8701], ["O", 0.6901, 0.9314, 0.9452], ["O", 0.6031, 0.2121, 0.6155], ["O", 0.1662, 0.4364, 0.5509], ["O", 0.2428, 0.9739, 0.5747], ["O", 0.7434, 0.7793, 0.8441], ["O", 0.3157, 0.5298, 0.9471], ["O", 0.1113, 0.0917, 0.8682], ["O", 0.1158, 0.5338, 0.775], ["Zr", 0.0184, 0.2523, 0.6927], ["O", 0.8936, 0.758, 0.7324], ["Zr", 0.9123, 0.106, 0.8797], ["Zr", 0.5499, 0.367, 0.6514], ["Zr", 0.7577, 0.7511, 0.6716], ["O", 0.5241, 0.1718, 0.7641], ["O", 0.9337, 0.3249, 0.5929], ["O", 0.249, 0.9708, 0.7947], ["O", 0.4122, 0.2727, 0.6754], ["Zr", 0.1057, 0.7333, 0.6342], ["O", 0.6595, 0.3462, 0.7096], ["Zr", 0.6328, 0.6281, 0.8545], ["O", 0.4372, 0.7683, 0.963], ["O", 0.4338, 0.8784, 0.7615], ["O", 0.2626, 0.3061, 0.8845]]}, "definitions": "The barrier for holes is the channel's valence edge less the insulator's, and that for electrons is the insulator's conduction edge less the channel's. By our own rule, the glass's valence edge passes over one filled level for every 20 anions, which in oxides usually puts it 0.2 to 0.7 eV under the highest, and with nitrogen can put it further. Its conduction edge passes over up to as many empty levels that are spread over fewer than ten atoms.", "notes_on_the_results": {"why_null": "On silicon, melts by this potential put the conduction edges of Al₂O₃, AlN and ZrO₂ 0.9 to 1.7 eV below those from internal photoemission. Si₃Ge wasn't compared, but its faces are mostly silicon, so its barriers are left null too where the cations are mostly Al or mostly Zr."}, "run_times": ["r²SCAN and HSE06 on the channel's crystal in our DFT code (8 atoms): 120 s on 16 vCPUs (Intel Xeon).", "melt, quench and vibrations of the glass with PET-MAD, 6 runs (99 atoms): 888 to 1,535 s each on 4 vCPUs (AMD EPYC, Intel Xeon).", "r²SCAN relaxation of the glass in our DFT code, 6 runs (99 atoms): 70 to 394 s each on 16 vCPUs (AMD EPYC, Intel Xeon).", "levels of the glass in our DFT code, once with HSE06 and twice with dielectric-dependent PBE0, 6 runs (99 atoms): 195 to 486 s each on 16 vCPUs (AMD EPYC, Intel Xeon).", "melt and quench of the insulator on the channel with PET-MAD, 10 runs (218 atoms): 544 to 1,538 s each on 16 vCPUs (AMD EPYC, Intel Xeon).", "r²SCAN relaxation of the stack in our DFT code, 10 runs (218 atoms): 156 to 1,355 s each on 16 vCPUs (AMD EPYC, Intel Xeon)."]}